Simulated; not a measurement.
{"formula": "MgHgS2", "space_group": "R3m", "property": "lattice thermal conductivity", "of": {"temperature_K": 600}, "method": {"name": "the phonons' Boltzmann equation with three-phonon, four-phonon and isotope scattering, and wave-like tunnelling between branches, on forces from r²SCAN", "program": "The DFT code, phono3py 4.13 and FourPhonon 1.3, with our own scripts for the force constants", "known_error": "In our tests near 300 K, some in PBEsol, crystals that were too anharmonic for this method or had imaginary modes came out at 0.3 to 4 times the measured value."}, "notes": ["Mg and Hg are ordered here on sites with like surroundings, over which a real sample may mix them at random. The conductivity is the ordered model's. Scattering by disorder is left out, so the disordered alloy's may be several times lower, above all where it mixes unlike masses.", "An element's sites are numbered in the order in which the structure lists them.", "Wavevectors q are in the reciprocal axes of the conventional cell.", "The values leave out spin–orbit coupling."], "caution": "Some of these results are doubtful; see the notes after them.", "values": {"conductivity_W_per_m_K": null}, "structure": {"cell": {"a": 4.107, "c": 19.958}, "sites": [["Mg", "3a", 0, 0, 0], ["Hg", "3a", 0, 0, 0.4967], ["S", "3a", 0, 0, 0.3685], ["S", "3a", 0, 0, 0.8772]], "relaxed_in": "r²SCAN", "starting_structure": "a calculated one from the Alexandria database"}, "ground_state": {"method": "r²SCAN", "program": "dft", "energy_above_hull_meV_per_atom": 40, "magnetic_order": "none"}, "notes_on_the_results": {"notes": ["The conductivity isn't settled, since in displacements as large as thermal motion's at 600 K the cubic forces are 36.1% of the harmonic ones, and we trust force constants of the lattice at rest only up to 30%. The fitted force constants give no imaginary phonon.", "Its phonons' widths are on average 11.2% of their frequencies, where we trust this perturbation theory only up to 8%. Without four-phonon scattering, whose calculated rates are unsure once they are so high, the mean width would be 5.2%. The solution itself came to 1.37 W/(m K), as a mean over directions. That and the figures below may be far off, and count as no values. In our tests, crystals that were too anharmonic mostly came out at 0.4 to 0.9 times their measured conductivities, but CuI at 4 times. The force constants were fitted to the forces in 150 randomly displaced supercells, with Born charges found by perturbation theory with r²SCAN.", "By direction, the solution came to 1.73 W/(m K) in the plane of a and b, and 0.66 along c.", "The heat capacity is 1.66 MJ/(m³ K). In displacements as large as classical thermal motion's, the cubic forces are 36% of the harmonic ones. The strongest bonds set that figure, which says little of a loosely held atom. Over all the modes, most of which carry little heat, the phonons' widths are on average 11.2% of their frequencies, and would be 5.2% without four-phonon scattering. Four-phonon collisions make 44% of the scattering of those that carry the heat.", "Half of the heat is carried by phonons below 105 cm⁻¹, and nine tenths below 155, in a spectrum that reaches 381. Half is carried by free paths of over 5.0 nm, in modes that hold 3.7% of the heat capacity. Half is carried by phonons that are faster than 2.8 km/s, and half by those that live longer than 1.6 ps. These medians follow whichever modes still carry the heat, so more scattering can raise them. Those figures are of the mean over directions. In the worst one, half of the heat is carried by modes that hold 0.13% of the heat capacity, and the carriers' velocities have a median component that way of 1.5 km/s, and their lifetimes a median of 15 ps. In the best, those are 2.4%, 2.4 km/s and 1.5 ps.", "By frequency, in steps of 25 cm⁻¹ from zero, the shares of the heat are 19, 7, 7, 13, 26, 17, 3, 1 and 2%, with 5% above 225. By branch, counted from the lowest at each wavevector, the first 6 carry 5, 10, 12, 39, 24 and 4%, and the other 6 together 5%.", "These are the 8 modes with the largest shares of the heat on this mesh of 3,249 wavevectors, each with its number of equivalent wavevectors, its frequency, speed and lifetime, and their joint share: branch 2 at q = (1/19, 0, 0), ×6, 9 cm⁻¹, 2.1 km/s, 55 ps, 2.7%; branch 3 at q = (1/19, 0, 0), ×6, 20 cm⁻¹, 3.6 km/s, 18 ps, 2.7%; branch 3 at q = (0, 0, 1/3), ×2, 24 cm⁻¹, 4.2 km/s, 28 ps, 2.4%; branch 1 at q = (1/19, 0, 0), ×6, 8 cm⁻¹, 1.6 km/s, 39 ps, 1.2%; branch 2 at q = (0, 1/19, 1/3), ×6, 17 cm⁻¹, 2.3 km/s, 18 ps, 1.1%; branch 3 at q = (1/19, 0, 1/3), ×6, 27 cm⁻¹, 3.3 km/s, 8.2 ps, 1.0%; branch 3 at q = (0, 1/19, 1/3), ×6, 28 cm⁻¹, 3.0 km/s, 8.4 ps, 0.8%; branch 2 at q = (2/19, 0, 0), ×6, 17 cm⁻¹, 1.9 km/s, 27 ps, 0.8%. The modes nearest Γ also stand for the longer waves that the mesh misses, so their shares, and those of the lowest frequencies, depend on the mesh. The four-phonon rates are sampled at random, so the lifetime and share of a mode that is scattered mostly that way can be far off.", "It would be 95% higher without four-phonon scattering, 1% higher with one isotope of each element, and 2% lower by relaxation times, which treat every collision as resisting the flow. The rise without four-phonon scattering is more than those collisions' share suggests, partly since it rests on modes with little other scattering, which are sampled coarsely. Tunnelling between modes gives 13% of it, or 0.18 W/(m K), which is left out of the shares of the heat above. Our own correction for the longest sound waves, which phono3py's mesh samples poorly, gives 5% of the conductivity. In grains of 100 nm, whose walls scatter every phonon, it is 1.24 W/(m K), or 91% as much. Of the heat in those grains, tunnelling aside, half is carried below 109 cm⁻¹ and nine tenths below 163, and the lowest three branches carry 22%. With the bulk crystal's tunnelling, the conductivity within such a grain is 1.61 W/(m K) along a, 1.61 along b and 0.52 along c. Tunnelling isn't calculated again for the mean values without four-phonon scattering, with one isotope of each element and in grains, but is held at 0.18 W/(m K).", "By the fitted force constants, the lowest optical mode at Γ is 44 cm⁻¹, moving the atoms mostly perpendicular to c, with 44% of its kinetic energy on S (44% on S1), 34% on Mg and 22% on Hg; and the lowest mode of the waves that double the cell, at q = (0, 1/2, 1), is 21 cm⁻¹, moving the atoms mostly perpendicular to c, with 93% of its kinetic energy on Hg. Under 40 cm⁻¹ the fit can be off by tens of cm⁻¹, and can hide a weak instability.", "At 600 K its phonons are strongly damped. Heat then also shifts their frequencies, which is left out, and can change the value by a third or more.", "A separate calculation of its harmonic spectrum, by frozen waves, found no imaginary mode at its own wavevectors.", "The remaining notes are on the crystal's structure and ground state.", "Another structure of this formula, one from Alexandria in space group Pna2_1, lies 5 meV per atom below the crystal.", "Without spin–orbit coupling, a narrow gap in r²SCAN of a compound of Sb, Te, Hg or Tl can be too wide as well as too narrow."]}, "run_times": {"this_property": ["Drawing of randomly displaced supercells: 1 s on 4 vCPUs (AMD EPYC).", "r²SCAN single point, 20 runs: from 8 s (28 atoms, 16 k-points) to 19 s (32 atoms, 24 k-points) on 16 vCPUs (AMD EPYC), summing to 3.9 min.", "r²SCAN single point, 134 runs: from 8 s (16 atoms, 2×2×2 k-mesh) to 59 s (28 atoms, 12 k-points) on 4 vCPUs (AMD EPYC), summing to 43 min.", "r²SCAN DFPT permittivity and Born charges with their ground state (4 atoms, 256 k-points, 864-point k-mesh for the density and further k-points of its own for the field's response): 86 s on 4 vCPUs (AMD EPYC).", "phono3py and FourPhonon, phonon Boltzmann transport with three-phonon scattering and randomly sampled four-phonon processes, after a fit of force constants to given forces (4 atoms, 3,249 three-phonon q-points): 2.4 min on 16 vCPUs (AMD EPYC).", "Together these used 4.6 vCPU-hours."]}}